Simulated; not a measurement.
{"formula": "In5Bi2", "space_group": "C2/m", "property": "optical response and colour of a metal", "method": {"name": "r²SCAN+rVV10", "program": "dft", "known_error": "In our tests on 21 metals, its reflectance near 633 nm missed the measured one by 4 percentage points in the median, but by 19 to 28 in copper, TiN and AuAl₂, and in an earlier test by 38 in VN."}, "notes": ["The spectrum is that of independent particles, without local fields or spin–orbit coupling. The free electrons' damping isn't calculated, but taken as 0.1 eV. The transitions between bands are smeared by 0.1 eV, and their lifetimes, which would smooth peaks and dips, are left out.", "A reflectance is a flat surface's at normal incidence, and the colour is that of its mirror reflection in daylight. They and ε are means over polarisations. The film is free-standing and has that mean ε, and the sunlight is AM1.5G. The sphere is far smaller than the wavelength, and a value for a range is a mean over photon energy.", "The lowest plasmon is taken as the first energy at which ε₁ rises through zero with an ε₂ under 2, or under 5 if that zero is sharp. The strongest peak of energy loss can lie far higher. Over 8 eV ε₁ often grazes zero, so the plasmon can be many eV wide, and another zero could have counted. Its energy hasn't been tested against measurement."], "caution": "The crystal's structure or ground state is in some doubt; see the notes after the results.", "structure": {"cell": {"a": 13.975, "b": 4.375, "c": 6.693, "beta": 93.48}, "sites": [["In", "2a", 0, 0, 0], ["In", "4i", 0.099, 0, 0.4261], ["In", "4i", 0.2899, 0, 0.7836], ["Bi", "4i", 0.3751, 0, 0.2263]], "relaxed_in": "r²SCAN+rVV10", "starting_structure": "a calculated one from the Alexandria database"}, "values": {"unscreened_plasma_energy_of_free_electrons_eV": 5.94, "least_unscreened_plasma_energy_over_polarisations_eV": 4.81, "polarisation_of_plasmon_and_onset": "in the direction in which the crystal conducts best", "lowest_plasmon_eV": 11.59, "interband_onset_eV": null, "reflectance_percent": {"450 nm": 77, "550 nm": 77, "633 nm": 75, "650 nm": 75}, "permittivity_at_633_nm": {"ε1": -22, "ε2": 30}, "interband_ε2": {"0.5 eV": 89, "0.75 eV": 70, "1 eV": 72, "1.25 eV": 56, "1.5 eV": 43, "2 eV": 29, "3 eV": 10, "5 eV": 3.0}, "plasmonic_quality_−ε1/ε2_at_633_nm": 0.73, "colour_CIELAB": {"L*": 90, "a*": -1, "b*": -1, "C*": 1}, "sunlight_absorbed_by_an_opaque_piece_percent": 23, "daylight_through_a_10_nm_film_percent": 13, "width_of_hyperbolic_range_eV": 0.0, "absorption_of_a_small_sphere_in_water_um2_per_um3": {"400 to 700 nm": 8.1, "700 to 1350 nm": 2.4}, "mean_interband_ε2_from_800_to_2500_nm": 65}, "ground_state": {"method": "r²SCAN+rVV10", "program": "dft", "energy_above_hull_meV_per_atom": 41, "magnetic_order": "none"}, "notes_on_the_results": {"notes": ["The free electrons' plasma energy is 5.94 eV (6.5 along b, 6.4 at 31° from c and 4.8 at 35° from a). The plasmon is given for light polarised in the direction in which the crystal conducts best. With the transitions between bands, the lowest plasmon lies at 11.59 eV, where that polarisation's ε₁ rises through zero and ε₂, with the free electrons' part, is 0.36.", "For light polarised in the direction in which the crystal conducts best, the ε₂ of the transitions between bands is already over 1 at 0.3 eV, the lowest energy that is looked at, so no onset is given. A clear window, in which it stays under 1 just above the plasmon, is looked for only where the plasmon lies under 5 eV.", "At 633 nm, depending on the polarisation, the reflectance runs from 69 to 79%, a contrast of 10 points.", "The absorption of a small sphere of it in water has no strong, clear peak between 0.5 and 5 eV, but rises to 107 μm² per μm³ by 5 eV. The sphere's plasmon needs ε₁ near −3.5 and a small ε₂.", "The remaining notes are on the crystal's structure and ground state.", "The crystal's relaxation moved far from the starting structure."]}, "run_times": {"this_property": ["r²SCAN+rVV10 single point with independent-particle optics (7 atoms, 320 k-points, 80-point k-mesh for the optics, 105 bands, k·p interpolation between the k-points): 32 s on 16 vCPUs (AMD EPYC)."]}}